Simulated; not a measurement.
{"formula": "Pb6B10O21", "space_group": "P-1", "property": "point defect", "of": {"defect": "N on O's site", "site": ["O", "2i", 0.2604, 0.6828, 0.8919]}, "method": {"name": "HSE06 supercell at one k-point, with the atoms held where r²SCAN left them after a search in PBEsol, and corrected for its size", "program": "VASP 6.6.1, with our DFT code for the band gap and the permittivities, and pydefect 0.10.1 for the correction"}, "notes": ["Only the nearest neighbours are listed, so longer bonds may be left out.", "In such a compound of Pb, HSE06's gap may be too wide as well as too narrow, and the levels' depths err with it.", "The remaining notes are on the crystal's structure and ground state.", "The gap in r²SCAN is typically 20 to 30% too narrow, by our tests.", "With spin–orbit coupling a gap in r²SCAN is usually too narrow, so it needn't be nearer the real one than the gap without."], "caution": "Some of these results are doubtful; see the notes after them.", "structure": {"cell": {"a": 6.848, "b": 7.007, "c": 11.185, "alpha": 82.92, "beta": 78.3, "gamma": 61.16}, "sites": [["Pb", "2i", 0.0344, 0.7608, 0.5898], ["Pb", "2i", 0.241, 0.2638, 0.064], ["Pb", "2i", 0.3438, 0.1433, 0.6986], ["B", "2i", 0.1674, 0.5344, 0.2979], ["B", "2i", 0.2179, 0.869, 0.9451], ["B", "2i", 0.2768, 0.8255, 0.2415], ["B", "2i", 0.4444, 0.5672, 0.796], ["B", "2i", 0.4727, 0.3291, 0.4272], ["O", "1a", 0, 0, 0], ["O", "2i", 0.0312, 0.4816, 0.7112], ["O", "2i", 0.1135, 0.7674, 0.2938], ["O", "2i", 0.2328, 0.0375, 0.2379], ["O", "2i", 0.2455, 0.4286, 0.4179], ["O", "2i", 0.2604, 0.6828, 0.8919], ["O", "2i", 0.3519, 0.4227, 0.2002], ["O", "2i", 0.3717, 0.6641, 0.6739], ["O", "2i", 0.3737, 0.9359, 0.9455], ["O", "2i", 0.4475, 0.7778, 0.471], ["O", "2i", 0.4989, 0.6697, 0.2001]], "relaxed_in": "r²SCAN", "starting_structure": "a measured one from the Crystallography Open Database"}, "values": {"host_band_gap_eV": 4.36, "stable_charges": [0, -1], "further_charges_may_be_stable": true, "transition_levels": [{"charges": "0/-1", "above_valence_band_eV": 1.77, "below_conduction_band_eV": 2.59}]}, "ground_state": {"method": "r²SCAN", "program": "our DFT code", "energy_above_hull_meV_per_atom": 1, "magnetic_order": "none"}, "notes_on_the_results": {"notes": ["Charges from +1 to −1 were calculated, in a supercell of 111 atoms whose images lie 11.9 Å apart. There, at one mean-value k-point, away from Γ, VASP relaxed eleven defect structures with PBEsol, and then, with r²SCAN, the best at each charge that the defect held. A relaxation stops, often at its first step in the second functional, once it is predicted to gain under 4 meV more in the first or 8 meV in the second, and that gain is counted. One that runs out of steps may have up to 50 meV left. The size correction (after Kumagai and Oba) uses a static permittivity taken as 10.6 to 19.3 by axis. In our DFT code's perturbation theory with r²SCAN a polar vibration is too near zero in frequency to fix the permittivity, and that vibration is taken as real and very soft. Of three sites it is on the one that is lowest at a charge of −1, by 0.19 and 0.41 eV in PBEsol. Its other charges were started only there, and on another site its levels may differ. Of the eleven sites that O has, only three were calculated.", "VASP then ran HSE06 on three of the defect's structures and on the perfect cell, with the atoms held. Those are the states that were stable in r²SCAN or might become so, and the hybrid hasn't tested any other charge. The valence-band top is the perfect cell's highest level, moved by r²SCAN's step from its k-point to the true top, and the gap of 4.4 eV is HSE06's by our DFT code. These values leave out spin–orbit coupling, which narrows the ground state's gap by 0.22 eV.", "The study in r²SCAN has these doubts. At a charge of +1, but for the move of the valence-band top to HSE06's, holes are bound hardly more deeply than in the perfect crystal, if at all, and may lie on the host. So that charge isn't counted. Whether a charge more positive than 0 is stable isn't known, since that turns on an energy that this method can't give. The hybrid ran only on its structures, so a level beside a charge of +1 isn't settled here either.", "As the Fermi level rises through the gap, the defect's charge goes from 0 to −1. (0/−1) lies 1.77 eV above the valence-band top and 2.59 eV below the conduction-band bottom. No positive state was found to be stable in the gap (though the crossing (+1/0) lies only 0.42 eV inside the valence band).", "Counting from the valence-band top, the study from r²SCAN's energies, in the same gap, has (+1/0) at 0.02 eV; (0/−1) at 1.77 eV. Not all of that study's levels are settled.", "At a charge of −1, it has 2 B at 1.40 to 1.48 Å, where O had 2 B at 1.38 to 1.44 Å. At a charge of 0, with one unpaired electron and 77% of the atoms' spin on one N, it has 2 B at 1.44 to 1.51 Å, where O had 2 B at 1.38 to 1.44 Å.", "At a charge of +1, HSE06 leaves a force of 0.9 eV/Å, net of any in the perfect cell, on an atom of a localised state that misses being stable by 0.42 eV, so that state might gain up to some tenths of an eV by relaxing."], "on_the_method": {"known_error": "Only two deep acceptors' levels were checked, which were 0.06 and 0.13 eV deeper than measured."}}, "run_times": {"this_property": ["Our DFT code, r²SCAN single point (37 atoms, 24 k-points): 6 s on 16 vCPUs (AMD EPYC).", "Our DFT code, HSE06 single point with band energies (37 atoms, 18 k-points, bands at 3 k-points): 3.5 min on 16 vCPUs (AMD EPYC).", "Our DFT code, r²SCAN single point with band energies (37 atoms, 48 k-points, bands at 4 k-points): 16 s on 16 vCPUs (AMD EPYC).", "Our DFT code, r²SCAN DFPT Γ-point phonons, permittivity and Born charges with their ground state (37 atoms, 24 k-points, further k-points of its own for the field's response): 2.1 min on 16 vCPUs (Intel Xeon).", "pydefect, finite-size charge corrections, 12 runs: 2 to 4 s each on 4 vCPUs (AMD EPYC), summing to 32 s.", "Its runs, timed or not, include those on the perfect crystal, and the semilocal search for the defect's structures."]}}